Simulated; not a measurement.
{"formula": "Mg6MnS8", "space_group": "Fm-3m", "property": "magnetic ordering temperature, exchange couplings and magnons", "method": {"name": "r²SCAN fit to collinear orders' energies, with a classical Monte Carlo", "program": "The DFT code and UppASD 6.0.2", "known_error": "On insulators in our tests, it came within a quarter of the measured ordering temperature for 8 of 17, and was mostly too high."}, "notes": ["The couplings are from the energies of collinear orders, with the relaxed crystal held. 4 runs were made, in cells of up to 30 atoms. The k-meshes have 32 to 36 points.", "The Curie–Weiss temperature is much rougher than an ordering temperature, and can have the wrong sign where couplings compete.", "A coupling's neighbours are the number of such pairs that an atom of its first site has, on average.", "With the same couplings, quantum spins S would have mean-field and Curie–Weiss temperatures (S + 1)/S times as large as these classical ones.", "For Cr, Mn, Fe and Ni, r²SCAN's couplings are about 1.2 to 2.2 times too strong (judging by Alaei et al., arXiv:2504.15764). Classical spins order too low, which partly hides that in the temperature.", "The remaining notes are on the crystal's structure and ground state.", "r²SCAN can choose the wrong magnetic order, or give one to a crystal that really has none."], "caution": "Some of these results are doubtful; see the notes after them.", "values": {"neel_temperature_K": null, "mean_field_temperature_K": 11, "curie_weiss_temperature_K": -33, "model_keeps_the_order": true, "magnon_bandwidth_meV": 3.8, "fastest_magnon_speed_km_per_s": 3.0, "mean_spins_with_what_they_induce_μB": {"Mn": 3.0}, "chief_couplings": [{"pair": "Mn–Mn", "distance_Å": 7.3, "neighbours": 12, "spins": "67% opposed", "J_meV": -0.71}]}, "structure": {"cell": {"a": 10.321}, "sites": [["Mg", "24d", 0, 0.25, 0.25], ["Mn", "4a", 0, 0, 0], ["S", "8c", 0.25, 0.25, 0.25], ["S", "24e", 0.2322, 0, 0]], "relaxed_in": "r²SCAN", "starting_structure": "a calculated one, made by putting other elements into a structure from the Materials Project or the Crystallography Open Database and relaxing it with the learned potential PET-OMat"}, "ground_state": {"method": "r²SCAN", "program": "dft", "energy_above_hull_meV_per_atom": 14, "magnetic_order": "antiferromagnetic"}, "notes_on_the_results": {"notes": ["They are fitted to E = −Σ J e·e over pairs of unit vectors, so a positive J favours parallel spins. There is 1 coupling, out to 7.3 Å, which takes in those of longer bonds. The fit misses the energies by 0.19 meV per spin, where those energies span 5.7 meV per spin. So large a misfit could hide weak couplings that matter, so the results are rough.", "All of one atom's couplings add up to: Mn +2.84 meV. In such a sum each counts as positive where it favours this order. In the model, parallel spins lie 5.7 meV per spin above this order, with the structure held.", "In the model this order is stable against every small turn, so no spiral, canting or other order lies lower.", "In a classical Monte Carlo (UppASD) it orders at 3.6 K, against 11 K in mean field. In two directions or three the order has next to no stiffness against a slow twist, since its couplings are weak there, or cancel. The Monte Carlo's figure then rests on what little holds the order together, and on the shape of the sample that was simulated, so it isn't given as a value. Whether and where the real crystal orders would also depend on quantum fluctuations and on the anisotropy, which is left out.", "The magnons are from linear spin-wave theory without anisotropy. The long waves' speed in the slowest direction couldn't be settled.", "The remaining notes are on the crystal's structure and ground state.", "Without a U, the gap in r²SCAN of a compound with moments on an open d shell can be several times too narrow."]}, "run_times": {"this_property": ["r²SCAN single point, 4 runs (30 atoms, spin-polarised): from 10 s (32 k-points) to 13 s (36 k-points) on 16 vCPUs (AMD EPYC), summing to 43 s.", "UppASD, classical Heisenberg Monte Carlo temperature scan with the model's ground state and spin waves (2 spins and 12 couplings per cell, supercells of some thousands of spins): 39 s on 16 vCPUs (AMD EPYC).", "Together these used 22 vCPU-minutes."]}}